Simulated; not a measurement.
{"formula": "Ba3CaPd2", "space_group": "C2/m", "property": "relaxed structure and formation energy", "method": {"name": "r²SCAN+rVV10", "program": "dft", "known_error": "On layered crystals in our tests, it missed measured formation enthalpies by 0.08 eV per atom and volumes by 1.9% on average. Its competing phases and elements may have used any of our builds. Put on one zero, their energies agreed within 0.13 meV per atom in nine of ten, but about one magnetic run in fifty ended in another state."}, "notes": ["A learned potential took the relaxation's first steps, and DFT finished it. No distortion of lower symmetry was looked for, except any that an order of spins or orbitals brings, so the crystal may be unstable against one.", "The hull is built from a list of measured and predicted phases of these elements, in the same method. Most of those were relaxed by a learned potential and then loosely by DFT, which in a few left the potential's cell as it was.", "In our tests the cohesive energies of 22 transition metals missed by 0.4 eV per atom on average, and a compound carries its elements' errors in proportion.", "The states at the Fermi level are averaged over about 0.1 eV.", "A label such as Ba1 counts that element's sites, in the structure's order.", "Our list of phases has no other structure of this formula, so none was compared."], "values": {"formation_energy_eV_per_atom": -0.397, "energy_above_hull_meV_per_atom": 46, "cohesive_energy_eV_per_atom": 3.36, "band_gap_eV": 0.0, "states_at_fermi_level_per_eV_per_atom": 0.44, "unenhanced_sommerfeld_coefficient_mJ_per_K2_per_mol_of_atoms": 1.03, "density_g_per_cm3": 4.47, "volume_Å3_per_atom": 41.13, "magnetic_order": "none", "dimensions_of_bonding": 2, "is_polar": false, "nearest_neighbours_Å": {"Ca–Pd": 2.93, "Ba–Pd": 3.04}, "neighbours": {"Ba1": "3 Pd (1 at 3.06 and 2 at 3.09 Å)", "Ba2": "3 Pd (2 at 3.10 and 1 at 3.25 Å)", "Ba3": "3 Pd (1 at 3.04 and 2 at 3.19 Å)", "Ca": "3 Pd (2 at 2.93 and 1 at 2.95 Å)", "Pd1": "2 Ca at 2.93 Å and 4 Ba (1 at 3.04, 1 at 3.06 and 2 at 3.19 Å)", "Pd2": "1 Ca at 2.95 Å and 5 Ba (2 at 3.09, 2 at 3.10 and 1 at 3.25 Å)"}, "lowest_mixture_of_other_formulas": [{"formula": "Ba2Pd", "space_group": "R3m", "share_of_atoms": 0.542, "formation_energy_eV_per_atom": -0.415, "structure_is_from": "OQMD"}, {"formula": "Ca3Pd2", "space_group": "R-3", "share_of_atoms": 0.278, "formation_energy_eV_per_atom": -0.592, "structure_is_from": "the Materials Project"}, {"formula": "Ba10Pd3", "space_group": "C2", "share_of_atoms": 0.181, "formation_energy_eV_per_atom": -0.3, "structure_is_from": "our own calculations"}], "energy_above_that_mixture_meV_per_atom": 46}, "structure": {"cell": {"a": 19.103, "b": 4.511, "c": 14.41, "beta": 127.34}, "sites": [["Ba", "4i", 0.0612, 0, 0.1968], ["Ba", "4i", 0.1794, 0, 0.5572], ["Ba", "4i", 0.3111, 0, 0.9453], ["Ca", "4i", 0.4429, 0, 0.3017], ["Pd", "4i", 0.1217, 0, 0.8606], ["Pd", "4i", 0.3746, 0, 0.622]], "relaxed_in": "r²SCAN+rVV10", "before_relaxation": {"source": "a calculated one from the Alexandria database", "space_group": "C2/m", "cell": {"a": 19.209, "b": 4.595, "c": 14.455, "beta": 126.68}, "sites": [["Ba", "4i", 0.0627, 0, 0.1969], ["Ba", "4i", 0.1796, 0, 0.559], ["Ba", "4i", 0.3138, 0, 0.9481], ["Ca", "4i", 0.4437, 0, 0.3014], ["Pd", "4i", 0.121, 0, 0.8576], ["Pd", "4i", 0.3749, 0, 0.6213]]}}, "notes_on_the_results": {"notes": ["The strongest bonds, judged by their lengths, form layers, and the shortest contact between those is Ba–Ca at 4.52 Å.", "The formation energy is relative to bcc Ba, fcc Ca and fcc Pd (ferromagnetic in r²SCAN+rVV10, unlike the real metal; the moments lower that metal by about 10 meV per Pd atom).", "No lower state came from starting with parallel spins."]}, "run_times": {"relaxation_and_ground_state": ["The learned potential PET-MAD, first guess at the structure, which DFT may not use (12 atoms): 13 s on 4 vCPUs (AMD EPYC).", "r²SCAN+rVV10 single point (12 atoms, 20 k-points, spin-polarised): 44 s on 4 vCPUs (AMD EPYC).", "r²SCAN+rVV10 single point, 3 runs (12 atoms, 81 k-points, light settings): from 7 s to 23 s (spin-polarised) on 16 vCPUs (AMD EPYC), summing to 44 s.", "r²SCAN+rVV10 relaxation, 2 runs (12 atoms): 24 s (225 k-points, 2 steps) and 33 s (96 k-points, 7 steps) on 16 vCPUs (AMD EPYC).", "r²SCAN+rVV10 single point with band energies (12 atoms, 96 k-points, bands at 156 k-points): 24 s on 16 vCPUs (AMD EPYC).", "Together these used 37 vCPU-minutes."]}}